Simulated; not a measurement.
{"formula": "NiPdCuZn", "space_group": "F-43m", "property": "orbital make-up of the electronic states", "method": {"name": "r²SCAN, with Löwdin's projections of the states", "program": "our DFT code", "known_error": "In our tests on 61 crystals, our DFT code and VASP agreed within 0.05 eV on a centre and 1 point on a share nine times in ten, but another choice of orbitals often changes a share by 10 to 60% of itself, and typically moves a centre by 0.1 eV, or by 0.3 for an early metal's d and 0.7 for a metal's p."}, "notes": ["Our DFT code projects the states on free atoms' orbitals, made orthogonal by Löwdin's method, and our own script averages over energy, so counts and shares are approximate.", "A shell's centre is the mean energy of the middle 80% of its filled states, over all its element's atoms, and its marks are the means around their 10% and 90% points. Its count includes its share of the bonds, so a formally empty shell has one too.", "In our tests against measurement (in arXiv:1505.05245 and arXiv:2007.11150), r²SCAN put the d states of Zn and Cd 1.6 to 3.2 eV too high.", "Energies are from the Fermi level, and states are counted down to −12 eV, or −17 for Zn 3d. A shell may have gaps between its marks, so its centre is a mean and needn't be a level. Weight in a distant band can pull a mark far out, and the centre too.", "Densities of states are of both spins, and are converged to about 5%, except beside narrow peaks and in dips. Those at the Fermi level are averaged over about 0.1 eV, so beside a steep edge they take in its tail."], "caution": "Some of these results are doubtful; see the notes after them.", "values": {"filled_shells": {"Ni 3d": {"electrons_per_atom": 9.0, "centre_eV": -1.31, "lower_mark_eV": -3.2, "upper_mark_eV": -0.6}, "Pd 4d": {"electrons_per_atom": 9.5, "centre_eV": -3.38, "lower_mark_eV": -5.4, "upper_mark_eV": -1.3}, "Cu 3d": {"electrons_per_atom": 9.8, "centre_eV": -2.59, "lower_mark_eV": -4.1, "upper_mark_eV": -1.2}, "Zn 3d": {"electrons_per_atom": 10.0, "centre_eV": -7.24, "lower_mark_eV": -7.4, "upper_mark_eV": -6.4}}, "states_at_the_fermi_level_per_eV_per_atom": 0.2, "mean_states_per_eV_per_atom_in_ranges_from_the_fermi_level": {"−1.5 to 0 eV": 1.57, "−0.3 to 0 eV": 0.22, "0 to 0.3 eV": 0.2, "0 to 1.5 eV": 0.32}, "shares_at_the_fermi_level_percent": {"Ni 3d": 33, "Cu 3d": 13, "Pd 4d": 11, "Zn 3d": 1, "the rest": 42}, "states_at_the_fermi_level_per_eV_per_atom_of_its_element": {"Ni 3d": 0.26, "Pd 4d": 0.086, "Cu 3d": 0.1, "Zn 3d": 0.008}}, "structure": {"cell": {"a": 5.838}, "sites": [["Ni", "4a", 0, 0, 0], ["Pd", "4b", 0.5, 0.5, 0.5], ["Cu", "4c", 0.25, 0.25, 0.25], ["Zn", "4d", 0.75, 0.75, 0.75]], "relaxed_in": "r²SCAN", "starting_structure": "a calculated one from the Alexandria database"}, "ground_state": {"method": "r²SCAN", "program": "our DFT code", "energy_above_hull_meV_per_atom": 81, "magnetic_order": "none"}, "notes_on_the_results": {"notes": ["Within 1.5 eV of the Fermi level the density of states, per eV and atom and averaged over about 0.1 eV, is highest (3.18) at −0.75 eV. It stays above half of that from −0.93 to −0.58 eV. Within 1.5 eV of the Fermi level it is lowest (0.19) at +0.10 eV.", "The rest of the states lies in shells that aren't named, such as most elements' outer s, or in no orbital, as between the atoms. At the Fermi level it is so large that the named shells are a poor description. Most metals' empty p shells aren't projected on, so their neighbours' counts and shares take in part of that weight.", "The remaining notes are on the crystal's structure and ground state.", "The crystal's relaxation began in space group I-4m2 with 4 atoms in the primitive cell, and ended within 0.03 Å of the higher symmetry of space group F-43m."]}, "run_times": {"this_property": ["Our DFT code, r²SCAN single point with density of states (4 atoms, 11×11×11 k-mesh, 19×19×19 k-mesh for the density of states): 22 s on 4 vCPUs (AMD EPYC)."]}}